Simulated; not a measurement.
{"step": "MoO2Br2* + Si* → MoO2Br* + SiBr*", "covered_by": "O*, 16 in the cell, or 11.8 a nm²", "face": "Mo₃Si(110)", "about": "Part of a network of reactions for the thermal atomic layer deposition of Mo3Si on itself. The slab was cut from the crystal at rev-vdW-DF2's lattice (a = 4.891 Å), and is 6.7 Å thick, with its lowest 44% of atoms held and Si outermost. In rev-vdW-DF2 it had the lowest surface energy of 15 endings of 5 low-index faces that aren't polar, each in its smallest cell, at chemical potentials midway between those of the film's equilibria with its two neighbouring solids. In rev-vdW-DF2's tests of this slab with Cl, CO and an adatom, a finer k-mesh than the energies' moved an energy of adsorption by up to 0.008 eV (0.5%), a wider cell (where the site was the same) by 0.005 eV (0.3%), and more held layers by 0.05 eV (3.1%), where the percentages are of those energies' mean size.", "method": "Plane-wave PAW DFT in our DFT code. rev-vdW-DF2 made the structures and vibrations, from starts that learned potentials proposed, and r²SCAN+rVV10, optB88-vdW and RPBE are single points on those structures. optB88-vdW is close kin to rev-vdW-DF2, so their agreement shows little. RPBE has no dispersion, so it binds large fragments too weakly, to the slab and to each other. A star marks what is adsorbed. Energies are electronic, with no zero-point energy unless they say so. PET-MAD ran with D3 dispersion. The slab is Mo48Si24, with its lowest 32 atoms held, in a cell of 1.35 nm² by 25 Å, with a dipole correction. Its k-mesh is 2×2 shifted for structures and 3×3 shifted for energies, which are extrapolated from a Gaussian smearing of 0.2 eV. Each energy had a search for lower electronic states. rev-vdW-DF2's also tested for a magnet, and the other methods have spin only where it found one. In a bond or a structure the slab's atoms are marked (s) and the layer's (l), and z is from the slab's highest atom under the layer alone. Atoms count as bonded within 1.22 times the sum of their covalent radii plus 0.1 Å, and hollows of different stacking aren't told apart. Wavenumbers are with the slab held still, so by the reduced mass the stretch of a bond to one of its atoms is too low, by up to about half where that atom is much the lighter. The layer is held still too, so the stretch of a heavy atom's bond to one of its light atoms can be several times too low. The layer's copies are spectators, and whatever the equation names is added to them. Every structure has that same count, which stay whole on the slab but are arranged anew, and its energy is taken against the layer alone, as its own search arranged it, which needn't be the lowest way. What is added can squeeze the spectators into the rest of a small cell, which can cost more than on a wide face at this coverage. Only a metal atom that is added, bare or in a complex, may bond to spectators, and not if one of its ligands is their like. Any other bond to one counts as another species, and so as another step. Whether such a layer would form, or last at a process's temperature, isn't tested here. Each reactant and product is at its lowest found, in a cell of its own with the whole layer. But MoO2Br2* was sought by landing the free molecule, so a lower form may lie behind a barrier. A path may pass through such a form, and the values still count from the given one.", "the_layer_alone_in_rev-vdW-DF2": {"copies_by_their_bonds": {"O to 2 Mo and 1 Si": 14, "O to 2 Si": 2}, "it_rebuilds_the_face": "It moves atoms of the slab by up to about 1.1 Å."}, "search": "The learned potential PET-MAD began 18 scans and 40 guesses with the bonds half made, tried tops in 64 further arrangements of the spectators, and refined the lowest. DFT tried 1 of its lowest paths, and a lower one may exist. Moves between sites, of the spectators too, are taken to be faster than the step.", "known_errors": ["Against 15 barriers of small molecules on Ru, Rh, Ir and NiAl, derived from measurements (three are those of functionals that match molecular beams, one of them RPBE), the mean absolute error was 0.41 eV (46% of the mean size) in rev-vdW-DF2, 0.50 (55%) in r²SCAN+rVV10, 0.35 (39%) in optB88-vdW and 0.16 (18%) in RPBE. On average rev-vdW-DF2 put the 7 from the gas 0.56 eV (77%) too low, the 5 splittings on the surface 0.29 eV (31%) too low and the 3 recombinations 0.28 eV (22%) too high. In rev-vdW-DF2, 29 differences between them of over 0.2 eV (0.87 on average) were 58% off, and 86% had the right sign. So rev-vdW-DF2 missed our pass mark (0.2 eV and 25%, with differences under 50% off and 85% right in sign). RPBE met it. Trends between faces are barely tested. No measured case had a halogen, a precursor or a large ligand, or was on Mo or a silicide.", "In all 26 whole reactions that were checked against tabulated enthalpies (of metal halides, carbonyls and RuO₄), all four methods put the way from the gaseous precursor to the film too far uphill, by a mean 1.6 to 1.9 eV a molecule (47% to 57% of the mean size). Their spread doesn't show this error, and how it's shared among the steps is unknown.", "That check is of clean faces. Among spectators only two values were checked, water's binding among O on Ru and CO's barrier to burning among O on Rh (with 0.44 of a layer, against the measured 0.5), and the mean absolute error was 0.18 eV (20% of the mean size) in rev-vdW-DF2, 0.33 (37%) in r²SCAN+rVV10, 0.18 (21%) in optB88-vdW and 0.27 (30%) in RPBE. These are too few for a pass.", "A lower arrangement may exist. A fragment that is no step's reactant has seldom had such a start.", "Of 161 random states and tops on covered faces, a search twice as long from another seed found one lower by over 0.1 eV for 29 (18%), by 1.12 eV at most, and only a higher one for 25. It found one for 1 of the 2 that had none.", "In 14 random cases with no spin in the narrower cells, VASP's r²SCAN+rVV10 gave the saddles' heights over their two ends within 0.008 eV of this program's on average (1.0% of their mean size), and 0.04 eV at worst."], "outcome": "The top is a saddle that was converged on DFT's forces, with a negative curvature along its mode. DFT relaxations from its two sides gave the structures before and after it. Those could stop at 0.05 eV/Å, so either may be a shelf and no true minimum. It's the highest point of a path of several stages, not all of which DFT followed.", "top_above_the_reactants_eV": {"covered": {"rev-vdW-DF2": 1.86, "r²SCAN+rVV10": 2.33, "optB88-vdW": 1.7, "RPBE": 1.49, "range": "0.84 eV, 46% of their mean size (0.63 eV without RPBE)"}, "clean": {"rev-vdW-DF2": 1.0, "r²SCAN+rVV10": 0.94, "optB88-vdW": 1.01, "RPBE": 0.76}}, "top_above_the_products_eV": {"covered": {"rev-vdW-DF2": 2.12, "r²SCAN+rVV10": 2.69, "optB88-vdW": 1.84, "RPBE": 2.08, "range": "0.85 eV, 39% of their mean size (0.85 eV without RPBE)"}, "clean": {"rev-vdW-DF2": 0.68, "r²SCAN+rVV10": 0.65, "optB88-vdW": 0.75, "RPBE": 1.04}}, "reaction_energy_eV": {"covered": {"rev-vdW-DF2": -0.27, "r²SCAN+rVV10": -0.36, "optB88-vdW": -0.14, "RPBE": -0.59, "range": "0.45 eV, 132% of their mean size (0.22 eV without RPBE)", "signs": "agree"}, "clean": {"rev-vdW-DF2": 0.32, "r²SCAN+rVV10": 0.29, "optB88-vdW": 0.26, "RPBE": -0.28}}, "rates": {"about": "By transition-state theory, at kT/h over the highest in free energy of the top and the two sides, with no tunnelling, diffusion or count of equivalent paths. Where two fragments meet, a constant is per site, and is to be multiplied by both coverages. The adsorbate's atoms vibrate harmonically on a rigid slab, with imaginary modes and those under 50 cm⁻¹ raised to that, which understates the entropy of what is loosely bound. They leave out the layer's own vibrations and the entropy of its arrangements.", "°C": [200, 300, 400], "forward": {"rev-vdW-DF2_zero_point_change_to_the_top_eV": -0.02, "rev-vdW-DF2_prefactor_over_the_top_at_300_°C_per_s": "1.6e+13", "log10_rate_constant_per_s": {"rev-vdW-DF2": [-6.4, -3.0, -0.5], "r²SCAN+rVV10": [-11.5, -7.2, -4.1], "optB88-vdW": [-4.7, -1.6, 0.7], "RPBE": [-2.5, 0.3, 2.2], "range": [9.0, 7.5, 6.3], "range_without_RPBE": [6.8, 5.6, 4.8]}}, "backward": {"rev-vdW-DF2_zero_point_change_to_the_top_eV": -0.03, "rev-vdW-DF2_prefactor_over_the_top_at_300_°C_per_s": "6.8e+12", "log10_rate_constant_per_s": {"rev-vdW-DF2": [-9.6, -5.6, -2.8], "r²SCAN+rVV10": [-15.6, -10.6, -7.1], "optB88-vdW": [-6.5, -3.1, -0.7], "RPBE": [-9.1, -5.2, -2.5], "range": [9.1, 7.5, 6.4], "range_without_RPBE": [9.1, 7.5, 6.4]}}}, "in_rev-vdW-DF2": {"apart": {"MoO2Br2*": "Mo to 2 Mo and 2 Si; Br to 1 Mo; O to 1 Si; O to 1 Mo and 1 Si", "Si*": "Si to 3 Mo and 3 Si", "MoO2Br*": "Mo to 3 Mo and 3 Si; O to 1 Mo and 1 Si; O to 1 Si", "SiBr*": "Si to 3 Mo and 3 Si"}, "along_the_path": {"before": {"eV_against_the_top_on_the_structures_mesh": -0.54, "parting_Mo1–Br3_Å": 2.67, "forming_Br3–Si6_Å": 2.46, "bonded": "Mo to 2 Mo and 2 Si; O to 1 Si; O to 1 Mo and 1 Si; Si to 1 Mo and 2 Si"}, "top": {"eV_against_the_top_on_the_structures_mesh": 0.0, "parting_Mo1–Br3_Å": 3.22, "forming_Br3–Si6_Å": 2.34, "bonded": "Mo to 1 Mo and 1 Si; O to 1 Mo and 1 Si; Si to 1 Mo and 2 Si"}, "after": {"eV_against_the_top_on_the_structures_mesh": -0.11, "parting_Mo1–Br3_Å": 4.08, "forming_Br3–Si6_Å": 2.26, "bonded": "Mo to 2 Mo and 1 Si; O to 1 Mo and 1 Si; Si to 2 Si"}}, "at_the_top": {"bonds_to_the_slab_Å": {"Mo1–Si(s)": [2.5], "Mo1–Mo(s)": [2.88], "O5–Si(s)": [1.68], "O5–Mo(s)": [2.2], "Si6–Si(s)": [2.38, 2.43], "Si6–Mo(s)": [3.11]}, "own_bonds_Å": {"Mo1–Br2": 2.4, "Mo1–O4": 1.7, "Mo1–O5": 1.94, "Br3–Si6": 2.34}, "bader_charge_e": -0.72, "bader_charges_e": {"Mo1": 1.64, "Br2": -0.36, "Br3": -0.55, "O4": -0.78, "O5": -1.33, "Si6": 0.66}, "work_function_eV": {"the_layer_alone": 5.89, "with_it": 5.58}, "wavenumbers_cm-1": "33i 41 49 60 72 91 147 166 199 218 231 285 304 319 347 357 773 907", "to_the_nearest_spectators_Å": ["O5–O(l) 2.54", "O5–O(l) 2.68", "Si6–O(l) 3.00"], "structure_Å": "Mo1 0.00 0.00 1.48; Br2 1.89 0.03 2.97; Br3 -0.96 2.89 2.53; O4 -1.55 -0.04 2.17; O5 0.13 -1.73 0.61; Si6 -2.99 2.16 1.62; Mo(s) -0.78 -0.81 -1.17; Si(s) 0.61 1.35 -0.53; Si(s) -0.36 -3.23 0.04; Mo(s) -1.73 2.16 -1.23; Si(s) -3.10 0.43 -0.08; Si(s) -3.41 3.80 -0.05; O(l) 1.10 -3.95 -0.15; O(l) -1.55 -3.77 1.09; O(l) -1.77 4.10 -0.32"}}, "doubts": ["Some of these results are doubtful; see the notes after them."], "notes_on_the_results": {"doubts": ["MoO2Br2*, with the layer, moves an atom of the slab by about 1.35 Å, so it doesn't simply lie on the face as that was cut.", "On PET-MAD 17 of 112 starts of MoO2Br2* on the clean face broke up, so it may split as it lands. Its state is only the lowest that stayed whole.", "Si*, with the layer, moves an atom of the slab by about 1.08 Å, so it doesn't simply lie on the face as that was cut.", "MoO2Br*, with the layer, moves an atom of the slab by about 1.07 Å, so it doesn't simply lie on the face as that was cut.", "SiBr*, with the layer, moves an atom of the slab by about 1.12 Å, so it doesn't simply lie on the face as that was cut.", "The top, with the layer, moves an atom of the slab by about 1.26 Å, so it doesn't simply lie on the face as that was cut.", "In rev-vdW-DF2 the minimum just after the top is shallow, and lies about 2.02 eV above the products' own states. The way on from there wasn't followed, so the barrier may be too low.", "The new bond has already formed in the minimum before this top. DFT didn't follow the way there, so the barrier may be too low."]}, "run_times": ["a search for a fragment's layers with the learned potential PET-MAD (104 atoms): 3,660 s on 16 vCPUs (AMD EPYC).", "anneals by molecular dynamics, and relaxations with a learned potential, and not DFT (88 atoms): 90 s on one shared H100.", "relaxations with a learned potential, and not DFT (88 atoms): 2 s on one shared H100.", "rev-vdW-DF2 relaxation of a slab in our DFT code, 5 runs (88 atoms): 62 to 152 s each on 16 vCPUs (AMD EPYC, Intel Xeon).", "rev-vdW-DF2 single point on a slab in our DFT code, with a search for lower electronic states, 4 runs (88 to 94 atoms): 37 to 503 s each on 16 vCPUs (AMD EPYC).", "a search for a fragment's poses with the learned potential PET-MAD (77 atoms): 1,383 s on 16 vCPUs (AMD EPYC).", "a search for a step's saddles with the learned potential PET-MAD, 2 runs (78 to 94 atoms): 1,105 to 1,573 s each on 16 vCPUs (AMD EPYC).", "a search for a fragment's poses among spectators with the learned potential PET-MAD (93 atoms): 1,317 s on 16 vCPUs (AMD EPYC).", "rev-vdW-DF2 search for a saddle and its ends in our DFT code, with the learned potential PET-MAD choosing the steps (94 atoms): 1,174 s on 16 vCPUs (Intel Xeon).", "r²SCAN+rVV10 single point on a slab in our DFT code, with a search for lower electronic states, 2 runs (88 to 94 atoms): 389 to 417 s each on 16 vCPUs (Intel Xeon).", "optB88-vdW single point on a slab in our DFT code, with a search for lower electronic states, 2 runs (88 to 94 atoms): 67 to 78 s each on 16 vCPUs (AMD EPYC, Intel Xeon).", "RPBE single point on a slab in our DFT code, with a search for lower electronic states, 2 runs (88 to 94 atoms): 44 to 70 s each on 16 vCPUs (AMD EPYC).", "rev-vdW-DF2 force constants of an adsorbate by finite differences in our DFT code (94 atoms): 770 s on 16 vCPUs (Intel Xeon)."]}